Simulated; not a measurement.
{"formula": "BaSrMgRh", "space_group": "R3m", "property": "magnetic moments under pressure", "method": {"name": "r²SCAN+rVV10, from cells of slightly less and more volume with the shape and atoms relaxed, at 0 K", "program": "dft", "known_error": "In our tests of r²SCAN on three strongly magnetic metals, the net moment's fall with pressure was within 12% of the measured one in two of them, but three times too small in YFe₂, and in 29 crystals whose d ln m/d ln V was 1 or more, another meta-GGA found no magnetic order in half, and typically differed by a factor of two in the rest."}, "notes": ["Its molecules, chains or layers are only weakly bound to one another, so the modulus, and any slope per GPa, is rough."], "caution": "Some of these results are doubtful; see the notes after them.", "structure": {"cell": {"a": 4.525, "c": 24.581}, "sites": [["Ba", "3a", 0, 0, 0], ["Sr", "3a", 0, 0, 0.1726], ["Mg", "3a", 0, 0, 0.7571], ["Rh", "3a", 0, 0, 0.4209]], "relaxed_in": "r²SCAN+rVV10", "starting_structure": "a calculated one from the Alexandria database"}, "values": {"log_moment_slope_with_log_volume": null, "hydrostatic_bulk_modulus_GPa": 16.9}, "ground_state": {"method": "r²SCAN+rVV10", "program": "dft", "energy_above_hull_meV_per_atom": 83, "magnetic_order": "ferromagnetic", "kind_of_order_is_decided_in_this_method": false}, "notes_on_the_results": {"notes": ["With 2% less and more volume (steps of 0.02 in ln V), and the shape and atoms relaxed, in the same magnetic order, the pressure changes by +0.36 and −0.32 GPa, which is a bulk modulus of 16.9 GPa. Each 1% of volume changes a by 0.15% and c by 0.70%.", "The integral of the spin density's size, which is 0.16 μB per atom, changes by +3.90% when squeezed and by −8.40% when stretched. Those make no single slope, as where the spin state changes. The squeezed side alone gives a d ln m/d ln V of −1.95 and the stretched side −4.20, and neither counts as a result.", "The remaining notes are on the crystal's structure and ground state.", "The magnetic order is undecided, since no order with opposed spins was tried. DFT often gives a metal weak moments that the real one lacks, so this one's may not be real."]}, "run_times": {"this_property": ["r²SCAN+rVV10 relaxation in a fixed cell, 5 runs (4 atoms, 1,728 k-points, spin-polarised): from 48 s to 86 s (both of those: 2 steps) on 16 vCPUs, summing to 5.3 min."]}}